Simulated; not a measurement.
{"film": "amorphous Hf₂Si₂O₅N₂", "gas": "HF", "bond": "Si–O", "reaction": "Si–O + HF → Si–F + H–O", "method": "Plane-wave PAW DFT in VASP 6.6.1, at Γ, in fixed periodic cells with one molecule and no spin. The learned potential PET-MAD, with D3(BJ), proposed paths from each bond's roomiest sides, chose the bonds that DFT repeats, and chose the optimiser's steps. r²SCAN+rVV10 converged every minimum and saddle on its own forces at 400 eV, and relaxed down both sides of each saddle. Vibrations, and the energies that an outcome or a doubt quotes, are also at those settings. The other energies are single points at those structures, at 600 eV and with harder PAW datasets for most non-metals, in r²SCAN+rVV10, r²SCAN, rev-vdW-DF2 and PBE0-D3(BJ), of which the last three may prefer other structures. The top and the products were also tried as a triplet and with opposed spins, in r²SCAN+rVV10.", "cells": "The film is modelled by 6 periodic cells, with no surface, which were chosen from 12 for a low energy, a wide gap and few dangling bonds. First the learned potential PET-MAD-S 1.6 quenched them from the melt at a median of about 70 K/ps, with springs to keep hot anions from pairing. r²SCAN, in an earlier build of our DFT code, then aged each by keeping whichever of over 100 local disturbances lowered it, and r²SCAN+rVV10 relaxed it to zero stress. This record uses 3 of them, with their atoms relaxed again in VASP.", "atoms_in_a_cell": {"Hf": 20, "N": 20, "O": 50, "Si": 20}, "check_against_measurements": "These reactions missed our check against the literature, which is thin, and covers only H₂O and H₂ at Si–O, Ge–O, Si–Si and Si–N. With zero-point energies, r²SCAN+rVV10's lowest energies of reaction were 0.5 to 1.6 eV under four measured enthalpies, in silica, a sodium silicate and amorphous silicon, with one sign right. That mean error of 1.1 eV, or 530% of their size, misses both our first mark of 35% and the looser 0.3 eV that replaced it. Looking afterwards, we found each measured value between our lowest and typical ones, so these quickly made cells' most strained bonds are probably weaker than those that such measurements see. Only two of three measured orders were right, as H₂ came out harder to free from silicon than from its nitride. Two barriers met their mark of 25% on average, which says little: H₂'s release from silicon was 36% too high, and SiO₂'s typical barrier for H₂O matched a value that a model only extrapolates from the growth of cracks.", "known_errors": "In 14 such reactions of small molecules, all four functionals put the top too low against CCSD(T), by 0.16 to 0.23 eV on average (12 to 18%). So their agreement doesn't bound the error, and a rate may be 10³ to 10⁴ times too high at 25 °C, though tunnelling would raise the true one. Their energies of reaction were 0.03 to 0.05 eV off (4 to 8%). At 26 bonds in films, none of them a sulphide or selenide, our second DFT code agreed in r²SCAN+rVV10 to about 0.01 eV (1 to 2%). So did a 2×2×2 mesh, but for In₂O₃ and silicon's Si–Si, where it was 0.05 to 0.08 eV higher (3 to 13%). The search can miss the molecule's lowest pose near a bond, which leaves a barrier too low. The rest is by the learned potential. In a cell twice as wide, tops moved by 0.05 eV on average (3%) and products by 0.08 eV (13%), mostly down. The choice of random bonds leaves a typical value unsure by about 0.2 eV (11% of a top, and 27% of an energy of reaction), and a lowest value depends on these cells' few most strained bonds. The search is less sure in a film with a metal. In three of six such cases, twice the effort found a top or products 0.3 to 0.4 eV lower (about half the lowest values' mean size). It moved medians by up to 0.4 eV (45% of their mean size) for H₂O, and by up to 1.9 eV (160%) for HBr in Al₂O₃, so a large molecule's typical values in a dense film mean little.", "definitions": "The molecule H–Y splits across one of the film's bonds M–X, to give M–Y and X–H. Here M is Si, X is O, and Y is the molecule's F. In a silicate X may have no second Si, so that the reaction there cuts no bridge between two Si. Energies over the free gas include the strain of making room in a cell of fixed volume, which a surface would spare, and which can outweigh the bonds' own energies in a dense film or for a large molecule. The molecule reacts alone, inside the film. A second molecule, a surface, a charge or a radical can lower the barrier greatly. Other reactions, as where H goes to an atom that isn't bonded to M, weren't searched, and may be easier or end lower. These products too may lie lower once they have moved further apart. The top is the path's highest saddle, and the barrier counts from the lowest minimum found before it, which is usually the intact molecule near the bond or bound to M. Its way through the film to that minimum isn't included, and may be the slower step. The potential also proposed other forms of the molecule and of the products near the path's two ends, and the ways between those and the path weren't followed. The energy of reaction is that of the products' lowest form found. Where the film relaxed lower once the gas was taken away, energies count from that. Rates are for one bond, by harmonic transition-state theory, with no tunnelling or back reaction. Only the molecule, M, X and X's own H vibrate, none more softly than 60 cm⁻¹. A prefactor goes with the barrier as given, and so holds the zero-point term. The rate at 1 bar is the rate once there times the chance that a molecule is there, in equilibrium with an ideal gas, and free energies have each gas at 1 bar. The film needn't last at these temperatures.", "search": "The cells have 149 such bonds. The potential searched 24 at random, and 24 more whose tops or products were their cell's lowest in a quicker look at the rest. At the random ones it found products that didn't last at 11, a saddle at 9 and the molecule splitting at another bond first at 4. Those counts aren't DFT's.", "summary_eV": {"the lowest top over the free gas": {"r²SCAN+rVV10": -0.52, "r²SCAN": -0.33, "rev-vdW-DF2": -0.3, "PBE0-D3(BJ)": -0.34, "note": "Of the 6 bonds studied, the molecule splits at another bond first at 2. By the potential, the molecule splits at another bond first at 4 of 24 random bonds, so it may have easier ways to react. M and X stay bonded."}, "the barrier at the bond with the lowest top": {"r²SCAN+rVV10": 0.06, "r²SCAN": 0.06, "rev-vdW-DF2": 0.08, "PBE0-D3(BJ)": 0.07, "note": "Of the 6 bonds studied, the molecule splits at another bond first at 2. By the potential, the molecule splits at another bond first at 4 of 24 random bonds, so it may have easier ways to react. M and X stay bonded."}, "the lowest energy of reaction": {"r²SCAN+rVV10": -1.03, "r²SCAN": -0.83, "rev-vdW-DF2": -0.86, "PBE0-D3(BJ)": -0.83, "note": "M and X stay bonded."}, "a typical top over the free gas": {"r²SCAN+rVV10": 0.64, "r²SCAN": 0.84, "rev-vdW-DF2": 0.69, "PBE0-D3(BJ)": 0.81, "note": "It's over 2 bonds. The potential found a path of this reaction's own at only 9 of 24 random bonds. Of the 3 typical bonds studied, the molecule splits at another bond first at 1. M and X stay bonded at 2 of them. A doubt at one of them: The path's stretches weren't all joined by saddles' own descents, so it may have a further hump."}, "a typical barrier": {"r²SCAN+rVV10": 1.3, "r²SCAN": 1.31, "rev-vdW-DF2": 1.19, "PBE0-D3(BJ)": 1.34, "note": "It's over 2 bonds. The potential found a path of this reaction's own at only 9 of 24 random bonds. Of the 3 typical bonds studied, the molecule splits at another bond first at 1. M and X stay bonded at 2 of them. A doubt at one of them: The path's stretches weren't all joined by saddles' own descents, so it may have a further hump."}, "a typical energy of reaction": {"r²SCAN+rVV10": -0.23, "r²SCAN": -0.03, "rev-vdW-DF2": -0.1, "PBE0-D3(BJ)": -0.06, "note": "It's over 3 bonds. The potential found a path of this reaction's own at only 9 of 24 random bonds. M and X stay bonded at 3 of them."}}, "methods_agree_on": {"the sign of the lowest energy of reaction": true, "the sign of a typical energy of reaction": true, "the order of the bonds' tops": true, "the order of their energies of reaction": false}, "bonds": [{"cell": 2, "atoms_M_and_X": [93, 44], "chosen_for": "being typical", "outcome": "By DFT, the molecule splits at another bond first, so only these products are given, as DFT relaxed them from the potential's. M and X stay bonded in the products.", "over_the_free_gas_and_the_bare_film_eV": {"products": {"r²SCAN+rVV10": 0.1, "r²SCAN": 0.3, "rev-vdW-DF2": 0.26, "PBE0-D3(BJ)": 0.26}}, "r²SCAN+rVV10": {"zero-point_energies_to_add_eV": {"products": 0.1}, "bare_film": {"M's_neighbours_Å": "O 1.63, N 1.71, N 1.74, N 1.79", "X's_neighbours_Å": "Si 1.62, Si 1.63", "angles_at_X_from_M_degrees": [132], "distances_Å": {"M–X": 1.63}, "Bader_charges": {"M": 3.12, "X": -1.64}, "gap_at_Γ_eV": {"r²SCAN+rVV10": 3.14, "PBE0-D3(BJ)": 4.85}}, "products": {"distances_Å": {"M–X": 1.8, "M–Y": 1.67, "Y–H": 3.11, "X–H": 1.02}, "Bader_charges": {"M": 3.18, "X": -1.57, "Y": -0.88, "H": 0.68}, "Y's_neighbours_Å": "Si 1.67", "gap_at_Γ_eV": {"r²SCAN+rVV10": 2.99, "PBE0-D3(BJ)": 4.66}}, "atoms_about_M_in_the_products_Å": "Si(M) 0.00 0.00 0.00; F(Y) 0.40 0.42 1.56; N -1.65 0.15 -0.58; O(X) 0.29 1.73 -0.40; N -0.05 -1.78 0.35; N 1.60 -0.32 -0.79; H(H) -0.53 2.14 -0.86; Si 1.39 -2.01 -0.53; Si 1.14 2.96 0.35; O -2.06 1.61 2.03; O -1.35 -0.99 2.88; Hf -3.12 1.54 -0.27; O -1.72 3.02 -1.22; O 2.42 2.54 1.18; Si -1.73 0.52 3.29; O 2.25 1.85 -2.48; O -0.10 3.77 1.00; O -0.55 1.21 4.10; N 1.43 3.99 -0.97; Hf -0.45 4.73 -1.33", "rates": {"25 °C": {"free_energy_of_reaction_eV": 0.63}, "400 °C": {"free_energy_of_reaction_eV": 1.23}, "900 °C": {"free_energy_of_reaction_eV": 2.02}}}}, {"cell": 2, "atoms_M_and_X": [98, 44], "chosen_for": "a low top", "outcome": "By DFT, the molecule splits at another bond first, so only these products are given, as DFT relaxed them from the potential's. M and X stay bonded in the products.", "over_the_free_gas_and_the_bare_film_eV": {"products": {"r²SCAN+rVV10": -0.93, "r²SCAN": -0.73, "rev-vdW-DF2": -0.65, "PBE0-D3(BJ)": -0.86}}, "r²SCAN+rVV10": {"zero-point_energies_to_add_eV": {"products": 0.1}, "bare_film": {"M's_neighbours_Å": "O 1.59, O 1.62, O 1.65, N 1.70", "X's_neighbours_Å": "Si 1.62, Si 1.63", "angles_at_X_from_M_degrees": [132], "distances_Å": {"M–X": 1.62}, "Bader_charges": {"M": 3.21, "X": -1.64}, "gap_at_Γ_eV": {"r²SCAN+rVV10": 3.14, "PBE0-D3(BJ)": 4.85}}, "products": {"distances_Å": {"M–X": 1.91, "M–Y": 1.78, "Y–H": 3.24, "X–H": 1.0}, "Bader_charges": {"M": 3.22, "X": -1.53, "Y": -0.86, "H": 0.67}, "Y's_neighbours_Å": "Si 1.78, Hf 2.30", "other_bonds_changed": {"made": {"Hf–O": 2, "Hf–F(Y)": 1}, "parted": {"Hf–O": 1}}, "gap_at_Γ_eV": {"r²SCAN+rVV10": 3.42, "PBE0-D3(BJ)": 5.13}}, "atoms_about_M_in_the_products_Å": "Si(M) 0.00 0.00 0.00; O 0.99 1.11 0.75; N -0.13 0.34 -1.64; O -1.43 0.86 0.33; F(Y) 1.27 -1.24 0.05; O(X) -1.06 -1.57 0.24; H(H) -1.90 -1.30 0.72; Si 1.09 0.30 -2.76; Si -1.44 -2.91 -0.84; N 0.08 -3.15 -1.65; O 3.15 -0.54 1.65; O -3.40 -1.37 1.40; Hf 3.36 -2.20 0.22; O 2.72 -2.39 -1.96; O -1.88 -1.65 3.37; N -3.01 -2.66 -1.41; Si -4.05 0.16 1.72; Si -3.11 -2.43 2.73", "rates": {"25 °C": {"free_energy_of_reaction_eV": -0.41}, "400 °C": {"free_energy_of_reaction_eV": 0.17}, "900 °C": {"free_energy_of_reaction_eV": 0.93}}}}, {"cell": 2, "atoms_M_and_X": [100, 43], "chosen_for": "being typical", "outcome": "The path has 2 saddles. The barrier counts from another minimum of the molecule's, which lies 0.49 eV under the path's start. M and X stay bonded in the products.", "over_the_free_gas_and_the_bare_film_eV": {"before the top": {"r²SCAN+rVV10": -0.43, "r²SCAN": -0.24, "rev-vdW-DF2": -0.21, "PBE0-D3(BJ)": -0.32}, "top": {"r²SCAN+rVV10": 0.74, "r²SCAN": 0.95, "rev-vdW-DF2": 0.75, "PBE0-D3(BJ)": 0.96}, "products": {"r²SCAN+rVV10": -0.31, "r²SCAN": -0.1, "rev-vdW-DF2": -0.2, "PBE0-D3(BJ)": -0.1}}, "barrier_eV": {"r²SCAN+rVV10": 1.17, "r²SCAN": 1.19, "rev-vdW-DF2": 0.96, "PBE0-D3(BJ)": 1.28}, "r²SCAN+rVV10": {"zero-point_energies_to_add_eV": {"before the top": 0.06, "top": -0.02, "products": 0.1}, "top's_imaginary_wavenumber_with_the_rest_of_the_film_held_per_cm": 496, "each_step's_start,_saddle_and_end_over_the_path's_start,_at_the_search's_settings,_eV": [[-0.32, 0.22, -0.12], [-0.12, 0.66, -0.36]], "bare_film": {"M's_neighbours_Å": "O 1.67, O 1.68, N 1.70, N 1.70", "X's_neighbours_Å": "Si 1.68, Hf 2.08, Hf 2.31", "angles_at_X_from_M_degrees": [92, 127], "distances_Å": {"M–X": 1.68}, "Bader_charges": {"M": 3.15, "X": -1.49}, "gap_at_Γ_eV": {"r²SCAN+rVV10": 3.14, "PBE0-D3(BJ)": 4.85}}, "before the top": {"distances_Å": {"M–X": 1.69, "M–Y": 3.03, "Y–H": 1.03, "X–H": 3.27}, "Bader_charges": {"M": 3.15, "X": -1.49, "Y": -0.82, "H": 0.73}, "Y's_neighbours_Å": "H 1.03", "gap_at_Γ_eV": {"r²SCAN+rVV10": 3.18, "PBE0-D3(BJ)": 4.9}}, "top": {"distances_Å": {"M–X": 1.77, "M–Y": 2.14, "Y–H": 1.14, "X–H": 1.25}, "Bader_charges": {"M": 3.14, "X": -1.47, "Y": -0.8, "H": 0.67}, "other_bonds_changed": {"made": {"Hf–O": 2}}, "gap_at_Γ_eV": {"r²SCAN+rVV10": 3.27, "PBE0-D3(BJ)": 4.97}}, "products": {"distances_Å": {"M–X": 1.96, "M–Y": 1.65, "Y–H": 2.51, "X–H": 0.99}, "Bader_charges": {"M": 3.16, "X": -1.4, "Y": -0.87, "H": 0.63}, "Y's_neighbours_Å": "Si 1.65", "other_bonds_changed": {"made": {"Hf–O": 2}}, "gap_at_Γ_eV": {"r²SCAN+rVV10": 3.35, "PBE0-D3(BJ)": 5.06}}, "atoms_about_M_at_the_top_Å": "Si(M) 0.00 0.00 0.00; N 1.26 -1.03 0.42; N -1.56 -0.54 0.37; O -0.43 0.22 -1.67; O(X) 0.30 1.09 1.36; H(H) 1.15 1.53 0.56; F(Y) 1.59 1.35 -0.48; Si -1.93 -1.14 1.87; Si -1.25 1.64 -2.10; Hf 1.53 -0.68 2.50; O -0.59 -1.14 2.83; O -0.49 2.79 -1.28; O -2.01 2.54 0.91; Hf -1.37 1.85 2.58; Si 0.58 4.01 -1.34; O 1.89 3.89 -0.48; O 1.00 0.74 4.22; O 2.24 2.81 2.99; Hf 2.68 3.90 1.37", "rates": {"25 °C": {"log10_prefactor_per_s": 14.0, "log10_rate_once_there_per_s": -5.8, "log10_rate_at_1_bar_per_s": -6.5, "its_range_over_the_methods": [-10.2, -6.5], "free_energy_of_reaction_eV": 0.21}, "400 °C": {"log10_prefactor_per_s": 13.5, "log10_rate_once_there_per_s": 4.8, "log10_rate_at_1_bar_per_s": 0.2, "its_range_over_the_methods": [-1.5, 0.2], "free_energy_of_reaction_eV": 0.78}, "900 °C": {"log10_prefactor_per_s": 13.4, "log10_rate_once_there_per_s": 8.4, "log10_rate_at_1_bar_per_s": 2.5, "its_range_over_the_methods": [1.6, 2.5], "free_energy_of_reaction_eV": 1.52}}}, "doubts": ["Some of these results are doubtful; see the notes after them."], "notes_on_the_results": {"doubts": ["The path's stretches weren't all joined by saddles' own descents, so it may have a further hump."]}}, {"cell": 2, "atoms_M_and_X": [109, 52], "chosen_for": "being typical", "outcome": "The path has one saddle. The barrier counts from another minimum of the molecule's, which lies 0.28 eV under the path's start. The molecule rests on another atom than M, and the barrier includes its move from there, where it may split more easily. With the rest of the film held, the reacting atoms have no unstable vibration at the top, so their softest stands in for it, and any rate is rougher. M and X stay bonded in the products.", "over_the_free_gas_and_the_bare_film_eV": {"before the top": {"r²SCAN+rVV10": -0.89, "r²SCAN": -0.71, "rev-vdW-DF2": -0.79, "PBE0-D3(BJ)": -0.75}, "top": {"r²SCAN+rVV10": 0.54, "r²SCAN": 0.73, "rev-vdW-DF2": 0.63, "PBE0-D3(BJ)": 0.65}, "products": {"r²SCAN+rVV10": -0.49, "r²SCAN": -0.29, "rev-vdW-DF2": -0.35, "PBE0-D3(BJ)": -0.34}}, "barrier_eV": {"r²SCAN+rVV10": 1.43, "r²SCAN": 1.44, "rev-vdW-DF2": 1.42, "PBE0-D3(BJ)": 1.41}, "r²SCAN+rVV10": {"zero-point_energies_to_add_eV": {"before the top": 0.07, "top": 0.06, "products": 0.12}, "bare_film": {"M's_neighbours_Å": "O 1.59, O 1.66, N 1.70, N 1.78", "X's_neighbours_Å": "Si 1.59, Hf 2.02", "angles_at_X_from_M_degrees": [171], "distances_Å": {"M–X": 1.59}, "Bader_charges": {"M": 3.18, "X": -1.51}, "gap_at_Γ_eV": {"r²SCAN+rVV10": 3.14, "PBE0-D3(BJ)": 4.85}}, "before the top": {"distances_Å": {"M–X": 1.59, "M–Y": 4.87, "Y–H": 0.96, "X–H": 4.21}, "Bader_charges": {"M": 3.18, "X": -1.51, "Y": -0.81, "H": 0.78}, "Y's_neighbours_Å": "H 0.96, Hf 2.52", "other_bonds_changed": {"made": {"Hf–F(Y)": 1}}, "gap_at_Γ_eV": {"r²SCAN+rVV10": 3.13, "PBE0-D3(BJ)": 4.83}}, "top": {"distances_Å": {"M–X": 1.7, "M–Y": 2.01, "Y–H": 1.48, "X–H": 1.02}, "Bader_charges": {"M": 3.18, "X": -1.46, "Y": -0.85, "H": 0.66}, "other_bonds_changed": {"parted": {"Hf–O": 1}}, "gap_at_Γ_eV": {"r²SCAN+rVV10": 3.13, "PBE0-D3(BJ)": 4.85}}, "products": {"distances_Å": {"M–X": 1.75, "M–Y": 1.74, "Y–H": 3.18, "X–H": 0.98}, "Bader_charges": {"M": 3.2, "X": -1.44, "Y": -0.86, "H": 0.65}, "Y's_neighbours_Å": "Si 1.74, Hf 2.55", "other_bonds_changed": {"made": {"Hf–F(Y)": 1}}, "gap_at_Γ_eV": {"r²SCAN+rVV10": 3.17, "PBE0-D3(BJ)": 4.86}}, "atoms_about_M_at_the_top_Å": "Si(M) 0.00 0.00 0.00; N 1.41 0.45 0.82; O(X) -1.39 0.83 0.52; O -0.36 -1.56 0.63; N 0.27 -0.60 -1.65; H(H) -1.18 1.58 -0.15; F(Y) 0.00 1.72 -1.04; Si 2.78 0.92 -0.12; N 2.72 2.60 -0.57; Hf -2.97 1.87 1.64; O -3.91 1.31 -0.08; N -1.70 3.52 2.03", "rates": {"25 °C": {"log10_prefactor_per_s": 12.4, "log10_rate_once_there_per_s": -11.8, "log10_rate_at_1_bar_per_s": -11.8, "its_range_over_the_methods": [-11.9, -11.4], "free_energy_of_reaction_eV": 0.05}, "400 °C": {"log10_prefactor_per_s": 12.2, "log10_rate_once_there_per_s": 1.5, "log10_rate_at_1_bar_per_s": 0.9, "its_range_over_the_methods": [-0.4, 0.9], "free_energy_of_reaction_eV": 0.64}, "900 °C": {"log10_prefactor_per_s": 12.2, "log10_rate_once_there_per_s": 6.0, "log10_rate_at_1_bar_per_s": 3.0, "its_range_over_the_methods": [2.2, 3.0], "free_energy_of_reaction_eV": 1.4}}}}, {"cell": 3, "atoms_M_and_X": [97, 73], "chosen_for": "a low top and low products", "outcome": "The path has one saddle. With the rest of the film held, the reacting atoms have no unstable vibration at the top, so their softest stands in for it, and any rate is rougher. M and X stay bonded in the products.", "over_the_free_gas_and_the_bare_film_eV": {"before the top": {"r²SCAN+rVV10": -0.62, "r²SCAN": -0.43, "rev-vdW-DF2": -0.5, "PBE0-D3(BJ)": -0.48}, "top": {"r²SCAN+rVV10": -0.5, "r²SCAN": -0.3, "rev-vdW-DF2": -0.38, "PBE0-D3(BJ)": -0.31}, "products": {"r²SCAN+rVV10": -1.03, "r²SCAN": -0.83, "rev-vdW-DF2": -0.86, "PBE0-D3(BJ)": -0.83}}, "barrier_eV": {"r²SCAN+rVV10": 0.12, "r²SCAN": 0.13, "rev-vdW-DF2": 0.12, "PBE0-D3(BJ)": 0.17}, "r²SCAN+rVV10": {"zero-point_energies_to_add_eV": {"before the top": 0.06, "top": 0.01, "products": 0.09}, "bare_film": {"M's_neighbours_Å": "O 1.60, O 1.64, O 1.69, N 1.69", "X's_neighbours_Å": "Si 1.64, Hf 2.17, Hf 2.38", "angles_at_X_from_M_degrees": [90, 138], "distances_Å": {"M–X": 1.64}, "Bader_charges": {"M": 3.18, "X": -1.52}, "gap_at_Γ_eV": {"r²SCAN+rVV10": 3.23, "PBE0-D3(BJ)": 4.96}}, "before the top": {"distances_Å": {"M–X": 1.66, "M–Y": 3.18, "Y–H": 1.0, "X–H": 1.46}, "Bader_charges": {"M": 3.18, "X": -1.53, "Y": -0.82, "H": 0.75}, "Y's_neighbours_Å": "H 1.00", "gap_at_Γ_eV": {"r²SCAN+rVV10": 3.25, "PBE0-D3(BJ)": 4.98}}, "top": {"distances_Å": {"M–X": 1.67, "M–Y": 2.75, "Y–H": 1.07, "X–H": 1.35}, "Bader_charges": {"M": 3.18, "X": -1.52, "Y": -0.81, "H": 0.71}, "other_bonds_changed": {"made": {"Hf–F(Y)": 1}}, "gap_at_Γ_eV": {"r²SCAN+rVV10": 3.25, "PBE0-D3(BJ)": 4.99}}, "products": {"distances_Å": {"M–X": 1.74, "M–Y": 1.91, "Y–H": 2.18, "X–H": 0.97}, "Bader_charges": {"M": 3.2, "X": -1.45, "Y": -0.87, "H": 0.66}, "Y's_neighbours_Å": "Si 1.91, Hf 2.29", "other_bonds_changed": {"made": {"Hf–F(Y)": 1}, "parted": {"Hf–O(X)": 1}}, "gap_at_Γ_eV": {"r²SCAN+rVV10": 3.27, "PBE0-D3(BJ)": 5.01}}, "atoms_about_M_at_the_top_Å": "Si(M) 0.00 0.00 0.00; O -1.14 -0.79 -0.80; O(X) 0.91 1.19 -0.74; O -0.66 0.84 1.28; N 1.14 -0.96 0.79; H(H) 1.04 0.48 -1.89; F(Y) 0.95 -0.33 -2.56; Hf 0.51 -0.32 2.90; Si -1.51 2.31 1.15; Hf 2.94 0.20 0.54; Hf 1.54 3.29 0.05; O 3.25 2.19 0.25; O 3.83 0.09 -1.25; O -0.39 -2.71 -3.10; Hf 1.69 -2.68 -3.23; N 3.11 -0.86 -3.84; Si 2.46 0.33 -4.87; O 0.99 0.04 -5.47", "rates": {"25 °C": {"log10_prefactor_per_s": 13.3, "log10_rate_once_there_per_s": 11.3, "log10_rate_at_1_bar_per_s": 11.3, "its_range_over_the_methods": [10.2, 11.3], "free_energy_of_reaction_eV": -0.53}, "400 °C": {"log10_prefactor_per_s": 12.9, "log10_rate_once_there_per_s": 12.0, "log10_rate_at_1_bar_per_s": 9.0, "its_range_over_the_methods": [7.5, 9.0], "free_energy_of_reaction_eV": 0.02}, "900 °C": {"log10_prefactor_per_s": 12.7, "log10_rate_once_there_per_s": 12.2, "log10_rate_at_1_bar_per_s": 7.5, "its_range_over_the_methods": [6.6, 7.5], "free_energy_of_reaction_eV": 0.72}}}}, {"cell": 3, "atoms_M_and_X": [97, 83], "chosen_for": "a low top", "outcome": "The path has 2 saddles. The molecule rests on another atom than M, and the barrier includes its move from there, where it may split more easily. M and X stay bonded in the products.", "over_the_free_gas_and_the_bare_film_eV": {"before the top": {"r²SCAN+rVV10": -0.59, "r²SCAN": -0.39, "rev-vdW-DF2": -0.38, "PBE0-D3(BJ)": -0.41}, "top": {"r²SCAN+rVV10": -0.52, "r²SCAN": -0.33, "rev-vdW-DF2": -0.3, "PBE0-D3(BJ)": -0.34}, "products": {"r²SCAN+rVV10": -0.89, "r²SCAN": -0.68, "rev-vdW-DF2": -0.71, "PBE0-D3(BJ)": -0.68}}, "barrier_eV": {"r²SCAN+rVV10": 0.06, "r²SCAN": 0.06, "rev-vdW-DF2": 0.08, "PBE0-D3(BJ)": 0.07}, "r²SCAN+rVV10": {"zero-point_energies_to_add_eV": {"before the top": 0.04, "top": 0.08, "products": 0.11}, "top's_imaginary_wavenumber_with_the_rest_of_the_film_held_per_cm": 132, "each_step's_start,_saddle_and_end_over_the_path's_start,_at_the_search's_settings,_eV": [[0.0, 0.07, -0.38], [-0.38, -0.2, -0.31]], "bare_film": {"M's_neighbours_Å": "O 1.60, O 1.64, O 1.69, N 1.69", "X's_neighbours_Å": "Si 1.60, Hf 2.00", "angles_at_X_from_M_degrees": [137], "distances_Å": {"M–X": 1.6}, "Bader_charges": {"M": 3.18, "X": -1.48}, "gap_at_Γ_eV": {"r²SCAN+rVV10": 3.23, "PBE0-D3(BJ)": 4.96}}, "before the top": {"distances_Å": {"M–X": 1.64, "M–Y": 2.87, "Y–H": 1.08, "X–H": 1.29}, "Bader_charges": {"M": 3.18, "X": -1.49, "Y": -0.79, "H": 0.7}, "Y's_neighbours_Å": "H 1.08, Hf 2.26", "other_bonds_changed": {"made": {"Hf–F(Y)": 1}}, "gap_at_Γ_eV": {"r²SCAN+rVV10": 3.25, "PBE0-D3(BJ)": 4.98}}, "top": {"distances_Å": {"M–X": 1.69, "M–Y": 2.62, "Y–H": 1.68, "X–H": 1.0}, "Bader_charges": {"M": 3.18, "X": -1.47, "Y": -0.8, "H": 0.68}, "other_bonds_changed": {"made": {"Hf–F(Y)": 1}}, "gap_at_Γ_eV": {"r²SCAN+rVV10": 3.25, "PBE0-D3(BJ)": 4.97}}, "products": {"distances_Å": {"M–X": 1.75, "M–Y": 1.78, "Y–H": 3.19, "X–H": 0.98}, "Bader_charges": {"M": 3.21, "X": -1.42, "Y": -0.86, "H": 0.66}, "Y's_neighbours_Å": "Si 1.78, Hf 2.45, Hf 2.75", "other_bonds_changed": {"made": {"Hf–F(Y)": 1}}, "gap_at_Γ_eV": {"r²SCAN+rVV10": 3.27, "PBE0-D3(BJ)": 5.0}}, "atoms_about_M_at_the_top_Å": "Si(M) 0.00 0.00 0.00; O 0.93 1.23 -0.50; N 1.01 -1.05 0.81; O -0.86 0.68 1.26; O(X) -1.14 -0.67 -1.05; H(H) -0.69 -0.58 -1.94; F(Y) 0.91 -1.02 -2.23; Hf 2.82 0.17 0.54; Hf 0.37 -0.42 2.91; Si -1.63 2.20 1.19; Hf -1.62 -2.87 -1.34; O -0.57 -2.92 -3.10; Hf 1.59 -2.75 -3.14; O 3.23 -2.50 -1.83; N 3.02 -0.90 -3.78; O -1.60 -0.70 -4.72", "rates": {"25 °C": {"log10_prefactor_per_s": 11.9, "log10_rate_once_there_per_s": 10.9, "log10_rate_at_1_bar_per_s": 10.9, "its_range_over_the_methods": [9.3, 10.9], "free_energy_of_reaction_eV": -0.36}, "400 °C": {"log10_prefactor_per_s": 12.5, "log10_rate_once_there_per_s": 12.1, "log10_rate_at_1_bar_per_s": 8.7, "its_range_over_the_methods": [7.0, 8.7], "free_energy_of_reaction_eV": 0.21}, "900 °C": {"log10_prefactor_per_s": 12.7, "log10_rate_once_there_per_s": 12.5, "log10_rate_at_1_bar_per_s": 7.3, "its_range_over_the_methods": [6.3, 7.3], "free_energy_of_reaction_eV": 0.95}}}}], "run_times": ["r²SCAN+rVV10 relaxation of the film alone, in VASP, 3 runs (110 atoms): 228 to 423 s each on 16 vCPUs (AMD EPYC, Intel Xeon).", "a search for the reaction's paths with the learned potential PET-MAD and D3(BJ), 3 runs (112 atoms): 6,386 to 10,134 s each on 8 vCPUs (AMD EPYC).", "r²SCAN+rVV10 search for the saddle and its two sides, in VASP, with the learned potential PET-MAD choosing the steps, 6 runs (112 atoms): 1,746 to 16,476 s each on 16 vCPUs (AMD EPYC, Intel Xeon).", "r²SCAN+rVV10 relaxation of the products, in VASP, with the learned potential PET-MAD choosing the steps, 6 runs (112 atoms): 260 to 554 s each on 16 vCPUs (AMD EPYC, Intel Xeon).", "single points in r²SCAN+rVV10, then rev-vdW-DF2, then r²SCAN, then PBE0-D3(BJ), in VASP, 17 runs (2 to 112 atoms): 238 to 3,632 s each on 16 vCPUs (AMD EPYC, Intel Xeon).", "r²SCAN+rVV10 vibrations of the reacting atoms, by finite differences, in VASP, 20 runs (110 to 112 atoms): 726 to 2,601 s each on 16 vCPUs (AMD EPYC, Intel Xeon).", "r²SCAN+rVV10 single points with no spin, opposed spins and as a triplet, in VASP, 10 runs (112 atoms): 1,083 to 3,038 s each on 16 vCPUs (AMD EPYC, Intel Xeon).", "r²SCAN+rVV10 relaxation of the film once the gas is taken out, in VASP, with the learned potential PET-MAD choosing the steps, 6 runs (110 atoms): 272 to 708 s each on 16 vCPUs (AMD EPYC, Intel Xeon).", "r²SCAN+rVV10 relaxation and vibrations of the free gas, in VASP (2 atoms): 341 s on 16 vCPUs (Intel Xeon)."]}